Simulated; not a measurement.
{"formula": "CrPd6Au", "space_group": "P4/mmm", "property": "orbital make-up of the electronic states", "method": {"name": "r²SCAN, with Löwdin's projections of the states", "program": "our DFT code", "known_error": "In our tests on 61 crystals, our DFT code and VASP agreed within 0.05 eV on a centre and 1 point on a share nine times in ten, but another choice of orbitals often changes a share by 10 to 60% of itself, and typically moves a centre by 0.1 eV, or by 0.3 for an early metal's d and 0.7 for a metal's p."}, "notes": ["Our DFT code projects the states on free atoms' orbitals, made orthogonal by Löwdin's method, and our own script averages over energy, so counts and shares are approximate.", "A shell's centre is the mean energy of the middle 80% of its filled states, over all its element's atoms, and its marks are the means around their 10% and 90% points. Its count includes its share of the bonds, so a formally empty shell has one too.", "Energies are from the Fermi level, and states are counted down to −12 eV, or −17 for Cr 3d. A shell may have gaps between its marks, so its centre is a mean and needn't be a level. Weight in a distant band can pull a mark far out, and the centre too.", "Densities of states are of both spins, and are converged to about 5%, except beside narrow peaks and in dips. Those at the Fermi level are averaged over about 0.1 eV, so beside a steep edge they take in its tail.", "The rest of the states lies in shells that aren't named, such as most elements' outer s, or in no orbital, as between the atoms. Most metals' empty p shells aren't projected on, so their neighbours' counts and shares take in part of that weight.", "These states are calculated without spin–orbit coupling, which would split Au 5d.", "The remaining notes are on the crystal's structure and ground state.", "r²SCAN can give a metal moments that are too large, or that the real one lacks, and can choose the wrong order."], "structure": {"cell": {"a": 3.926, "c": 7.845}, "sites": [["Cr", "1a", 0, 0, 0], ["Pd", "1c", 0.5, 0.5, 0], ["Pd", "1d", 0.5, 0.5, 0.5], ["Pd", "4i", 0, 0.5, 0.2409], ["Au", "1b", 0, 0, 0.5]], "relaxed_in": "r²SCAN", "starting_structure": "a calculated one from the Alexandria database"}, "values": {"filled_shells": {"Cr 3d": {"electrons_per_atom": 4.8, "centre_eV": -1.85, "lower_mark_eV": -4.2, "upper_mark_eV": -0.3}, "Pd 4d": {"electrons_per_atom": 9.3, "centre_eV": -2.55, "lower_mark_eV": -4.7, "upper_mark_eV": -0.6}, "Au 5d": {"electrons_per_atom": 9.7, "centre_eV": -4.03, "lower_mark_eV": -5.4, "upper_mark_eV": -1.3}}, "states_at_the_fermi_level_per_eV_per_atom": 1.24, "mean_states_per_eV_per_atom_in_ranges_from_the_fermi_level": {"−1.5 to 0 eV": 1.67, "−0.3 to 0 eV": 1.64, "0 to 0.3 eV": 0.85, "0 to 1.5 eV": 0.42}, "shares_at_the_fermi_level_percent": {"Pd 4d": 78, "Cr 3d": 13, "Au 5d": 3, "the rest": 6}, "states_at_the_fermi_level_per_eV_per_atom_of_its_element": {"Cr 3d": 1.3, "Pd 4d": 1.28, "Au 5d": 0.28}}, "ground_state": {"method": "r²SCAN", "program": "our DFT code", "energy_above_hull_meV_per_atom": 0, "magnetic_order": "antiferromagnetic"}, "notes_on_the_results": {"notes": ["Within 1.5 eV of the Fermi level the density of states, per eV and atom and averaged over about 0.1 eV, is highest (2.21) at −1.45 eV. Within 1.5 eV of the Fermi level it is lowest (0.27) at +0.95 eV."]}, "run_times": {"this_property": ["Our DFT code, r²SCAN single point with density of states (16 atoms, 7×7×7 k-mesh, 13×13×13 k-mesh for the density of states, spin-polarised): 1.8 min on 16 vCPUs (AMD EPYC)."]}}